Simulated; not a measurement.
{"formula": "YAg2Au8", "space_group": "C2/m", "property": "electric field gradients and quadrupole couplings", "method": {"name": "r²SCAN", "program": "dft", "known_error": "These runs use's own PAW data, which differ from the ground state's."}, "notes": ["The gradients are for atoms at rest. Vzz is the tensor's principal value of largest size. A coupling is the size of eQVzz/h, for the isotope's tabulated quadrupole moment Q (Stone, IAEA, INDC(NDS)-0833, 2021). A site's number counts its element's sites in the structure's order.", "Spin–orbit coupling is left out, which can move the gradients at and beside Au. In our tests it moved some heavy elements' by next to nothing, and Bi's in Bi₂Se₃ by over half."], "caution": "Some of these results are doubtful; see the notes after them.", "structure": {"cell": {"a": 15.194, "b": 4.157, "c": 6.602, "beta": 105.35}, "sites": [["Y", "2a", 0, 0, 0], ["Ag", "4i", 0.2747, 0, 0.3649], ["Au", "4i", 0.0951, 0, 0.4574], ["Au", "4i", 0.1837, 0, 0.915], ["Au", "4i", 0.3602, 0, 0.8116], ["Au", "4i", 0.4538, 0, 0.2792]], "relaxed_in": "r²SCAN", "starting_structure": "a calculated one from the Alexandria database"}, "values": {"sites": {"Y": {"Vzz_1e21_V_per_m2": 1.51, "asymmetry": 0.58}, "Ag": {"Vzz_1e21_V_per_m2": -1.48, "asymmetry": 0.18}, "Au1": {"Vzz_1e21_V_per_m2": 7.73, "asymmetry": 0.08, "Vzz_axis": "at 53° to its shortest bond (to Ag)", "isotope": "197Au", "quadrupole_coupling_size_MHz": 102, "highest_NQR_line_MHz": 51.2}, "Au2": {"Vzz_1e21_V_per_m2": 5.38, "asymmetry": 0.09, "Vzz_axis": "along its bonds to Au and Y", "isotope": "197Au", "quadrupole_coupling_size_MHz": 71.2, "highest_NQR_line_MHz": 35.6}, "Au3": {"Vzz_1e21_V_per_m2": -8.63, "asymmetry": 0.79, "Vzz_axis": "at 50° to its shortest bond (to Ag)", "isotope": "197Au", "quadrupole_coupling_size_MHz": 114, "highest_NQR_line_MHz": 62.8}, "Au4": {"Vzz_1e21_V_per_m2": -5.75, "asymmetry": 0.1, "Vzz_axis": "at 45° to its shortest bond (to Au)", "isotope": "197Au", "quadrupole_coupling_size_MHz": 76.1, "highest_NQR_line_MHz": 38.1}}}, "ground_state": {"method": "r²SCAN", "program": "dft", "energy_above_hull_meV_per_atom": 19, "magnetic_order": "none"}, "notes_on_the_results": {"notes": ["At Au2, a coarser mesh of k-points changes the gradient by 5%.", "By Löwdin's projections in the DFT code, Au1's d orbitals hold 9.76 electrons, and dxy + dx²−y² − (dxz + dyz)/2 − dz² is +0.03, with z along the axis of Vzz; Au3's d orbitals hold 9.72 electrons, and dxy + dx²−y² − (dxz + dyz)/2 − dz² is −0.01, with z along the axis of Vzz; Au4's d orbitals hold 9.71 electrons, and dxy + dx²−y² − (dxz + dyz)/2 − dz² is −0.02, with z along the axis of Vzz. These counts move charge from anions to cations, so they compare only between sites with like neighbours, and to about 0.03 electron. A positive imbalance makes Vzz more positive, but uneven p orbitals, which aren't counted, often outweigh it.", "The gradient at Au1, Au2, Au3 and Au4 is less sure than the known error says. Those of linear gold(I) were 11 to 38% too small, and those of square-planar gold(III) up to 1.9 mm/s off, most of all where the measured one is near zero.", "At Y and Ag, a coarser mesh of k-points may change the gradient by up to a quarter, or by 0.04 × 10²¹ V/m² where it is small."]}, "run_times": {"this_property": ["r²SCAN single point with electric field gradients (11 atoms, 1,024 k-points): 77 s on 16 vCPUs (Intel Xeon).", "r²SCAN single point with electric field gradients on a coarser k-mesh as a check (11 atoms, 450 k-points): 76 s on 4 vCPUs (Intel Xeon).", "r²SCAN single point (11 atoms, 450 k-points): 18 s on 16 vCPUs (AMD EPYC).", "Together these used 30 vCPU-minutes."]}}